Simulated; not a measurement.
{"formula": "RbO3", "space_group": "P2_1", "property": "band gap and magnetic moments under pressure", "method": {"name": "r²SCAN, from cells of slightly less and more volume with the shape and atoms relaxed, at 0 K", "program": "dft", "known_error": "In our tests of r²SCAN on nine mostly stiff crystals without moments, the gap's dE/d ln V was on average 1.0 eV from the measured one and its dE/dP 7 meV per GPa, though a soft crystal's error per GPa can be many times that, and those tests say nothing of a magnet's slopes."}, "notes": ["The remaining notes are on the crystal's structure and ground state.", "r²SCAN can choose the wrong magnetic order, or give one to a crystal that really has none."], "caution": "Some of these results are doubtful; see the notes after them.", "structure": {"cell": {"a": 4.359, "b": 5.922, "c": 5.533, "beta": 99.9}, "sites": [["Rb", "2a", 0.0545, 0, 0.2285], ["O", "2a", 0.2261, 0.4933, 0.3248], ["O", "2a", 0.4841, 0.1821, 0.9073], ["O", "2a", 0.5139, 0.5338, 0.2759]], "relaxed_in": "r²SCAN", "starting_structure": "a calculated one from the Materials Cloud three-dimensional crystals database, as copied in the data set Massive Atomic Diversity"}, "values": {"gap_slope_with_pressure_meV_per_GPa": -40.5, "gap_slope_with_log_volume_eV": 0.71, "least_direct_gap_slope_with_log_volume_eV": 0.32, "log_moment_slope_with_log_volume": 0.07, "hydrostatic_bulk_modulus_GPa": 17.5}, "ground_state": {"method": "r²SCAN", "program": "dft", "energy_above_hull_meV_per_atom": 45, "band_gap_eV": 1.62, "magnetic_order": "antiferromagnetic"}, "notes_on_the_results": {"notes": ["With 2% less and more volume (steps of 0.02 in ln V), and the shape and atoms relaxed, in the same magnetic order, the pressure changes by +0.37 and −0.33 GPa, which is a bulk modulus of 17.5 GPa. Each 1% of volume changes a by 0.41%, b by 0.45% and c by 0.07%, and the angles too.", "The r²SCAN gap changes by −13 meV when squeezed and by +15 meV when stretched, so dE/d ln V is 0.71 eV and dE/dP is −40.5 meV per GPa.", "The least direct gap changes by −7 meV when squeezed and by +6 meV when stretched, so its dE/d ln V is 0.32 eV and its dE/dP is −18.3 meV per GPa.", "The integral of the spin density's size, which is 0.27 μB per atom, changes by −0.15% when squeezed and by +0.13% when stretched, so d ln m/d ln V is 0.07.", "A slope of under 1 eV in the volume is within the method's error, so even its sign is unsure.", "The remaining notes are on the crystal's structure and ground state.", "Where a spin is spread over several atoms, as here, the gap in r²SCAN was typically about half of HSE06's in our tests."]}, "run_times": {"this_property": ["r²SCAN relaxation in a fixed cell, 7 runs (8 atoms, 280 k-points, spin-polarised): from 39 s (4 steps) to 61 s (6 steps) on 16 vCPUs (Intel Xeon), summing to 5.7 min.", "r²SCAN single point with band energies, 3 runs (8 atoms, 280 k-points, spin-polarised): from 20 s to 33 s (both of those: bands at 108 k-points) on 16 vCPUs (Intel Xeon), summing to 82 s.", "Together these used 1.9 vCPU-hours."]}}